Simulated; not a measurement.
{"formula": "Mg4ZrAg", "space_group": "P4/mmm", "property": "surface energy and work function", "of": {"face": "(1 0 0)", "termination": "half a plane of Mg2Ag, with Mg2Zr at 1.64 Å beneath it as cut"}, "method": {"name": "r²SCAN on a slab", "program": "dft", "known_error": "In our r²SCAN tests, work functions were 0.2 eV too low on average and up to 0.7 (37 faces of 16 crystals), and five elements' mean surface energies within 21% of measurement; compounds' are untested."}, "notes": ["The surface stress is rough: in our test on one face of a metal, it went from 0.8 to 1.9 N/m with the mesh and the thickness.", "The cut leaves half of one plane on each side, and a face that ends in a whole plane can have very different values.", "The slab is bare and stoichiometric. A learned potential (PET-OMat) chose its cut and starting positions, from which r²SCAN relaxed it. A reconstruction may have been missed, and no other thickness was tried."], "structure": {"cell": {"a": 3.291, "c": 11.466}, "sites": [["Mg", "2g", 0, 0, 0.3581], ["Mg", "2h", 0.5, 0.5, 0.1809], ["Zr", "1a", 0, 0, 0], ["Ag", "1d", 0.5, 0.5, 0.5]], "relaxed_in": "r²SCAN", "starting_structure": "a calculated one from the Alexandria database", "slab": {"atoms": 60, "thickness_A": 16.5, "surface_cell": {"a": 3.29, "b": 22.93, "gamma": 90.0}}}, "values": {"surface_energy_J_per_m2": 1.2, "work_function_eV": 3.48, "tensile_surface_stress_averaged_over_directions_N_per_m": 1.1, "outer_atoms_move_out_from_slab_middle_A": {"Mg": {"least": -0.08, "greatest": 0.05}, "Ag": -0.2}}, "ground_state": {"method": "r²SCAN", "program": "dft", "energy_above_hull_meV_per_atom": 26, "magnetic_order": "none"}, "notes_on_the_results": {"notes": ["The cut breaks 21.2 Mg–Mg (3.09 to 3.29 Å), 10.6 Mg–Ag (2.84 Å), 10.6 Mg–Zr (3.12 Å), 2.7 Ag–Ag (3.29 Å) and 2.7 Zr–Zr (3.29 Å) bonds per nm², for the two new faces together.", "Another cut of this face gives 1.19 J/m², as the mean of its two sides."]}, "run_times": {"this_property": ["The learned potential PET-OMat, first guess at the structure, which DFT may not use (6 atoms): 13 s on 4 vCPUs (AMD EPYC).", "The learned potential PET-OMat, screening and relaxations of candidate slabs, 3 runs (at most 112 atoms): from 37 s (1 face) to 4.2 min (14 faces) on 16 vCPUs (AMD EPYC), summing to 6.1 min.", "r²SCAN relaxation in a fixed cell (6 atoms, 121 k-points, cell with vacuum, 5 steps): 29 s on 4 vCPUs (Intel Xeon).", "r²SCAN relaxation in a fixed cell, 3 runs (cell with vacuum): from 70 s (30 atoms, 44 k-points, 6 steps) to 4.7 min (60 atoms, 22 k-points, 6 steps) on 16 vCPUs (Intel Xeon), summing to 7.3 min.", "r²SCAN single point, 4 runs (6 atoms): from 27 s (289 k-points, cell with vacuum) to 64 s (1,785 k-points) on 4 vCPUs (Intel Xeon), summing to 2.7 min.", "r²SCAN single point, 4 runs: from 13 s (12 atoms, 1,020 k-points) to 3.0 min (60 atoms, 51 k-points, cell with vacuum) on 16 vCPUs, summing to 4.8 min.", "Together these used 5.1 vCPU-hours.", "These runs were for 4 cuts of its faces together."]}}